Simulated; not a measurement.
{"series": "A molecule breaks one of a surface atom's bonds (the etchant: HF; the proton's relay: none; the surface: Si(100)-(2×1), with one H on each dimer atom; the site: 1; the atom's end groups: F; the atom's bonds to the solid: 3; the reacting element: Ge; the kind of bond: one to the solid)", "what_changes": "the bond", "about": "These values are gathered from the members' own records, and the series may have further members that aren't given here. A pair of members is compared in the methods that have both. The methods disagree on it if two put it in opposite orders, each by more than any stated margin, and it's otherwise too close to tell if one is within that margin. Signs are counted likewise. A percentage is null where the mean size is within the margin. Agreement between methods doesn't show that they're right.", "quantities": [{"quantity": "the barrier from the lowest earlier minimum on the surface to the saddle, in eV", "methods_and_checks": ["Plane-wave PAW DFT on slabs in the DFT code, with no zero-point terms. A learned potential proposed the structures, r²SCAN+rVV10 converged them, and any other method is a single point on those. Where 17 saddles from the same search were set against experiments, mostly for small molecules on silicon and metals, r²SCAN+rVV10's energy from the gas was off by 0.38 eV on average (70% of their mean size), and too low in 16. Against seven measured activation energies of eliminations from silanes, halodisilanes and germanes in the gas, r²SCAN+rVV10 with zero-point terms was off by 0.18 eV on average (8%), and missed our mark on the changes between like reactions (0.28 eV off, or about 100% of their mean size). On those molecules ωB97M-V (7%) and CCSD(T) (5%) met our marks. The highest step of one atom's removal didn't predict the measured activation energies of eight whole etches of Si and SiO₂, and missed our mark. Three of those, all by halogens or their atoms, had a stage for which no path to a stable product was found, and the other five were off by 0.8 eV on average (about 80%). RPBE has no dispersion term, so can put a state that dispersion binds, as it does a large adsorbed molecule, far too high. The methods' agreement is therefore also counted without it. A value “on a cluster” is a hybrid's on the slab, corrected to the named method on a cluster that is cut from it, and so isn't independent of that hybrid's."], "members": [{"member": "to *Si (a back bond)", "note": "Its own record lists a doubt.", "r²SCAN+rVV10": 1.85, "CCSD(T) on a cluster": 2.23, "HSE06-D3(BJ)": 2.01, "rev-vdW-DF2": 1.77, "RPBE": 1.81, "ωB97M-V": 2.11}, {"member": "to *SiH (a dimer bond)", "note": "Its own record lists a doubt.", "r²SCAN+rVV10": 1.63, "CCSD(T) on a cluster": 1.95, "HSE06-D3(BJ)": 1.7, "rev-vdW-DF2": 1.53, "RPBE": 1.58, "ωB97M-V": 1.82}], "agreement": {"margin": 0.03, "all methods but CCSD(T) on a cluster and RPBE": {"on_each_member's_sign": {"agree": 2, "disagree": 0}, "on_each_pair's_order": {"agree": 1, "disagree": 0}}, "all methods": {"on_each_member's_sign": {"agree": 2, "disagree": 0}, "on_each_pair's_order": {"agree": 1, "disagree": 0}}, "HSE06-D3(BJ) against r²SCAN+rVV10": {"on_each_member's_sign": {"agree": 2, "disagree": 0}, "on_each_pair's_order": {"agree": 1, "disagree": 0}, "mean_difference": 0.115, "mean_absolute_difference_as_percent_of_the_mean_size": 6.6, "mean_absolute_difference_in_changes_between_members_as_percent_of_their_mean_size": 40.9}, "rev-vdW-DF2 against r²SCAN+rVV10": {"on_each_member's_sign": {"agree": 2, "disagree": 0}, "on_each_pair's_order": {"agree": 1, "disagree": 0}, "mean_difference": -0.09, "mean_absolute_difference_as_percent_of_the_mean_size": 5.2, "mean_absolute_difference_in_changes_between_members_as_percent_of_their_mean_size": 9.1}, "ωB97M-V against r²SCAN+rVV10": {"on_each_member's_sign": {"agree": 2, "disagree": 0}, "on_each_pair's_order": {"agree": 1, "disagree": 0}, "mean_difference": 0.225, "mean_absolute_difference_as_percent_of_the_mean_size": 12.9, "mean_absolute_difference_in_changes_between_members_as_percent_of_their_mean_size": 31.8}, "CCSD(T) on a cluster against r²SCAN+rVV10": {"on_each_member's_sign": {"agree": 2, "disagree": 0}, "on_each_pair's_order": {"agree": 1, "disagree": 0}, "mean_difference": 0.35, "mean_absolute_difference_as_percent_of_the_mean_size": 20.1, "mean_absolute_difference_in_changes_between_members_as_percent_of_their_mean_size": 27.3}, "RPBE against r²SCAN+rVV10": {"on_each_member's_sign": {"agree": 2, "disagree": 0}, "on_each_pair's_order": {"agree": 1, "disagree": 0}, "mean_difference": -0.045, "mean_absolute_difference_as_percent_of_the_mean_size": 2.6, "mean_absolute_difference_in_changes_between_members_as_percent_of_their_mean_size": 4.5}}}, {"quantity": "the largest rise on the whole way from the reactants to the products, any desorption included, in eV", "methods_and_checks": ["Plane-wave PAW DFT on slabs in the DFT code, with no zero-point terms. A learned potential proposed the structures, r²SCAN+rVV10 converged them, and any other method is a single point on those. Where 17 saddles from the same search were set against experiments, mostly for small molecules on silicon and metals, r²SCAN+rVV10's energy from the gas was off by 0.38 eV on average (70% of their mean size), and too low in 16. Against seven measured activation energies of eliminations from silanes, halodisilanes and germanes in the gas, r²SCAN+rVV10 with zero-point terms was off by 0.18 eV on average (8%), and missed our mark on the changes between like reactions (0.28 eV off, or about 100% of their mean size). On those molecules ωB97M-V (7%) and CCSD(T) (5%) met our marks. The highest step of one atom's removal didn't predict the measured activation energies of eight whole etches of Si and SiO₂, and missed our mark. Three of those, all by halogens or their atoms, had a stage for which no path to a stable product was found, and the other five were off by 0.8 eV on average (about 80%). RPBE has no dispersion term, so can put a state that dispersion binds, as it does a large adsorbed molecule, far too high. The methods' agreement is therefore also counted without it. A value “on a cluster” is a hybrid's on the slab, corrected to the named method on a cluster that is cut from it, and so isn't independent of that hybrid's."], "members": [{"member": "to *Si (a back bond)", "note": "Its own record lists a doubt.", "r²SCAN+rVV10": 1.85, "CCSD(T) on a cluster": 2.23, "HSE06-D3(BJ)": 2.01, "rev-vdW-DF2": 1.77, "RPBE": 1.81, "ωB97M-V": 2.11}, {"member": "to *SiH (a dimer bond)", "note": "Its own record lists a doubt.", "r²SCAN+rVV10": 1.63, "CCSD(T) on a cluster": 1.95, "HSE06-D3(BJ)": 1.7, "rev-vdW-DF2": 1.53, "RPBE": 1.58, "ωB97M-V": 1.82}], "agreement": {"margin": 0.03, "all methods but CCSD(T) on a cluster and RPBE": {"on_each_member's_sign": {"agree": 2, "disagree": 0}, "on_each_pair's_order": {"agree": 1, "disagree": 0}}, "all methods": {"on_each_member's_sign": {"agree": 2, "disagree": 0}, "on_each_pair's_order": {"agree": 1, "disagree": 0}}, "HSE06-D3(BJ) against r²SCAN+rVV10": {"on_each_member's_sign": {"agree": 2, "disagree": 0}, "on_each_pair's_order": {"agree": 1, "disagree": 0}, "mean_difference": 0.115, "mean_absolute_difference_as_percent_of_the_mean_size": 6.6, "mean_absolute_difference_in_changes_between_members_as_percent_of_their_mean_size": 40.9}, "rev-vdW-DF2 against r²SCAN+rVV10": {"on_each_member's_sign": {"agree": 2, "disagree": 0}, "on_each_pair's_order": {"agree": 1, "disagree": 0}, "mean_difference": -0.09, "mean_absolute_difference_as_percent_of_the_mean_size": 5.2, "mean_absolute_difference_in_changes_between_members_as_percent_of_their_mean_size": 9.1}, "ωB97M-V against r²SCAN+rVV10": {"on_each_member's_sign": {"agree": 2, "disagree": 0}, "on_each_pair's_order": {"agree": 1, "disagree": 0}, "mean_difference": 0.225, "mean_absolute_difference_as_percent_of_the_mean_size": 12.9, "mean_absolute_difference_in_changes_between_members_as_percent_of_their_mean_size": 31.8}, "CCSD(T) on a cluster against r²SCAN+rVV10": {"on_each_member's_sign": {"agree": 2, "disagree": 0}, "on_each_pair's_order": {"agree": 1, "disagree": 0}, "mean_difference": 0.35, "mean_absolute_difference_as_percent_of_the_mean_size": 20.1, "mean_absolute_difference_in_changes_between_members_as_percent_of_their_mean_size": 27.3}, "RPBE against r²SCAN+rVV10": {"on_each_member's_sign": {"agree": 2, "disagree": 0}, "on_each_pair's_order": {"agree": 1, "disagree": 0}, "mean_difference": -0.045, "mean_absolute_difference_as_percent_of_the_mean_size": 2.6, "mean_absolute_difference_in_changes_between_members_as_percent_of_their_mean_size": 4.5}}}, {"quantity": "the saddle's energy from the gas, in eV", "methods_and_checks": ["Plane-wave PAW DFT on slabs in the DFT code, with no zero-point terms. A learned potential proposed the structures, r²SCAN+rVV10 converged them, and any other method is a single point on those. Where 17 saddles from the same search were set against experiments, mostly for small molecules on silicon and metals, r²SCAN+rVV10's energy from the gas was off by 0.38 eV on average (70% of their mean size), and too low in 16. Against seven measured activation energies of eliminations from silanes, halodisilanes and germanes in the gas, r²SCAN+rVV10 with zero-point terms was off by 0.18 eV on average (8%), and missed our mark on the changes between like reactions (0.28 eV off, or about 100% of their mean size). On those molecules ωB97M-V (7%) and CCSD(T) (5%) met our marks. The highest step of one atom's removal didn't predict the measured activation energies of eight whole etches of Si and SiO₂, and missed our mark. Three of those, all by halogens or their atoms, had a stage for which no path to a stable product was found, and the other five were off by 0.8 eV on average (about 80%). RPBE has no dispersion term, so can put a state that dispersion binds, as it does a large adsorbed molecule, far too high. The methods' agreement is therefore also counted without it. A value “on a cluster” is a hybrid's on the slab, corrected to the named method on a cluster that is cut from it, and so isn't independent of that hybrid's."], "members": [{"member": "to *Si (a back bond)", "note": "Its own record lists a doubt.", "r²SCAN+rVV10": 1.29, "CCSD(T) on a cluster": 1.74, "HSE06-D3(BJ)": 1.53, "rev-vdW-DF2": 1.26, "RPBE": 1.62, "ωB97M-V": 1.56}, {"member": "to *SiH (a dimer bond)", "note": "Its own record lists a doubt.", "r²SCAN+rVV10": 1.07, "CCSD(T) on a cluster": 1.44, "HSE06-D3(BJ)": 1.22, "rev-vdW-DF2": 1.02, "RPBE": 1.39, "ωB97M-V": 1.28}], "agreement": {"margin": 0.03, "all methods but CCSD(T) on a cluster and RPBE": {"on_each_member's_sign": {"agree": 2, "disagree": 0}, "on_each_pair's_order": {"agree": 1, "disagree": 0}}, "all methods": {"on_each_member's_sign": {"agree": 2, "disagree": 0}, "on_each_pair's_order": {"agree": 1, "disagree": 0}}, "HSE06-D3(BJ) against r²SCAN+rVV10": {"on_each_member's_sign": {"agree": 2, "disagree": 0}, "on_each_pair's_order": {"agree": 1, "disagree": 0}, "mean_difference": 0.195, "mean_absolute_difference_as_percent_of_the_mean_size": 16.5, "mean_absolute_difference_in_changes_between_members_as_percent_of_their_mean_size": 40.9}, "rev-vdW-DF2 against r²SCAN+rVV10": {"on_each_member's_sign": {"agree": 2, "disagree": 0}, "on_each_pair's_order": {"agree": 1, "disagree": 0}, "mean_difference": -0.04, "mean_absolute_difference_as_percent_of_the_mean_size": 3.4, "mean_absolute_difference_in_changes_between_members_as_percent_of_their_mean_size": 9.1}, "ωB97M-V against r²SCAN+rVV10": {"on_each_member's_sign": {"agree": 2, "disagree": 0}, "on_each_pair's_order": {"agree": 1, "disagree": 0}, "mean_difference": 0.24, "mean_absolute_difference_as_percent_of_the_mean_size": 20.3, "mean_absolute_difference_in_changes_between_members_as_percent_of_their_mean_size": 27.3}, "CCSD(T) on a cluster against r²SCAN+rVV10": {"on_each_member's_sign": {"agree": 2, "disagree": 0}, "on_each_pair's_order": {"agree": 1, "disagree": 0}, "mean_difference": 0.41, "mean_absolute_difference_as_percent_of_the_mean_size": 34.7, "mean_absolute_difference_in_changes_between_members_as_percent_of_their_mean_size": 36.4}, "RPBE against r²SCAN+rVV10": {"on_each_member's_sign": {"agree": 2, "disagree": 0}, "on_each_pair's_order": {"agree": 1, "disagree": 0}, "mean_difference": 0.325, "mean_absolute_difference_as_percent_of_the_mean_size": 27.5, "mean_absolute_difference_in_changes_between_members_as_percent_of_their_mean_size": 4.5}}}, {"quantity": "the adsorption energy, in eV", "methods_and_checks": ["Plane-wave PAW DFT on slabs in the DFT code, with no zero-point terms. A learned potential proposed the structures, r²SCAN+rVV10 converged them, and any other method is a single point on those. Where 17 saddles from the same search were set against experiments, mostly for small molecules on silicon and metals, r²SCAN+rVV10's energy from the gas was off by 0.38 eV on average (70% of their mean size), and too low in 16. Against seven measured activation energies of eliminations from silanes, halodisilanes and germanes in the gas, r²SCAN+rVV10 with zero-point terms was off by 0.18 eV on average (8%), and missed our mark on the changes between like reactions (0.28 eV off, or about 100% of their mean size). On those molecules ωB97M-V (7%) and CCSD(T) (5%) met our marks. The highest step of one atom's removal didn't predict the measured activation energies of eight whole etches of Si and SiO₂, and missed our mark. Three of those, all by halogens or their atoms, had a stage for which no path to a stable product was found, and the other five were off by 0.8 eV on average (about 80%). RPBE has no dispersion term, so can put a state that dispersion binds, as it does a large adsorbed molecule, far too high. The methods' agreement is therefore also counted without it. A value “on a cluster” is a hybrid's on the slab, corrected to the named method on a cluster that is cut from it, and so isn't independent of that hybrid's."], "members": [{"member": "to *Si (a back bond)", "note": "Its own record lists a doubt.", "r²SCAN+rVV10": -0.56, "CCSD(T) on a cluster": -0.5, "HSE06-D3(BJ)": -0.48, "rev-vdW-DF2": -0.51, "RPBE": -0.19, "ωB97M-V": -0.54}, {"member": "to *SiH (a dimer bond)", "note": "Its own record lists a doubt.", "r²SCAN+rVV10": -0.56, "CCSD(T) on a cluster": -0.51, "HSE06-D3(BJ)": -0.48, "rev-vdW-DF2": -0.51, "RPBE": -0.2, "ωB97M-V": -0.54}], "agreement": {"margin": 0.03, "all methods but CCSD(T) on a cluster and RPBE": {"on_each_member's_sign": {"agree": 2, "disagree": 0}, "on_each_pair's_order": {"agree": 0, "disagree": 0, "too_close_to_tell": 1}}, "all methods": {"on_each_member's_sign": {"agree": 2, "disagree": 0}, "on_each_pair's_order": {"agree": 0, "disagree": 0, "too_close_to_tell": 1}}, "HSE06-D3(BJ) against r²SCAN+rVV10": {"on_each_member's_sign": {"agree": 2, "disagree": 0}, "on_each_pair's_order": {"agree": 0, "disagree": 0, "too_close_to_tell": 1}, "mean_difference": 0.08, "mean_absolute_difference_as_percent_of_the_mean_size": 14.3, "mean_absolute_difference_in_changes_between_members_as_percent_of_their_mean_size": null}, "rev-vdW-DF2 against r²SCAN+rVV10": {"on_each_member's_sign": {"agree": 2, "disagree": 0}, "on_each_pair's_order": {"agree": 0, "disagree": 0, "too_close_to_tell": 1}, "mean_difference": 0.05, "mean_absolute_difference_as_percent_of_the_mean_size": 8.9, "mean_absolute_difference_in_changes_between_members_as_percent_of_their_mean_size": null}, "ωB97M-V against r²SCAN+rVV10": {"on_each_member's_sign": {"agree": 2, "disagree": 0}, "on_each_pair's_order": {"agree": 0, "disagree": 0, "too_close_to_tell": 1}, "mean_difference": 0.02, "mean_absolute_difference_as_percent_of_the_mean_size": 3.6, "mean_absolute_difference_in_changes_between_members_as_percent_of_their_mean_size": null}, "CCSD(T) on a cluster against r²SCAN+rVV10": {"on_each_member's_sign": {"agree": 2, "disagree": 0}, "on_each_pair's_order": {"agree": 0, "disagree": 0, "too_close_to_tell": 1}, "mean_difference": 0.055, "mean_absolute_difference_as_percent_of_the_mean_size": 9.8, "mean_absolute_difference_in_changes_between_members_as_percent_of_their_mean_size": null}, "RPBE against r²SCAN+rVV10": {"on_each_member's_sign": {"agree": 2, "disagree": 0}, "on_each_pair's_order": {"agree": 0, "disagree": 0, "too_close_to_tell": 1}, "mean_difference": 0.365, "mean_absolute_difference_as_percent_of_the_mean_size": 65.2, "mean_absolute_difference_in_changes_between_members_as_percent_of_their_mean_size": null}}}, {"quantity": "the reaction energy, in eV", "methods_and_checks": ["Plane-wave PAW DFT on slabs in the DFT code, with no zero-point terms. A learned potential proposed the structures, r²SCAN+rVV10 converged them, and any other method is a single point on those. Where 17 saddles from the same search were set against experiments, mostly for small molecules on silicon and metals, r²SCAN+rVV10's energy from the gas was off by 0.38 eV on average (70% of their mean size), and too low in 16. Against seven measured activation energies of eliminations from silanes, halodisilanes and germanes in the gas, r²SCAN+rVV10 with zero-point terms was off by 0.18 eV on average (8%), and missed our mark on the changes between like reactions (0.28 eV off, or about 100% of their mean size). On those molecules ωB97M-V (7%) and CCSD(T) (5%) met our marks. The highest step of one atom's removal didn't predict the measured activation energies of eight whole etches of Si and SiO₂, and missed our mark. Three of those, all by halogens or their atoms, had a stage for which no path to a stable product was found, and the other five were off by 0.8 eV on average (about 80%). RPBE has no dispersion term, so can put a state that dispersion binds, as it does a large adsorbed molecule, far too high. The methods' agreement is therefore also counted without it. A value “on a cluster” is a hybrid's on the slab, corrected to the named method on a cluster that is cut from it, and so isn't independent of that hybrid's."], "members": [{"member": "to *Si (a back bond)", "note": "Its own record lists a doubt.", "r²SCAN+rVV10": -0.07, "CCSD(T) on a cluster": 0.09, "HSE06-D3(BJ)": 0.17, "rev-vdW-DF2": 0.01, "RPBE": 0.38, "ωB97M-V": -0.04}, {"member": "to *SiH (a dimer bond)", "note": "Its own record lists a doubt.", "r²SCAN+rVV10": -0.73, "CCSD(T) on a cluster": -0.64, "HSE06-D3(BJ)": -0.52, "rev-vdW-DF2": -0.61, "RPBE": -0.18, "ωB97M-V": -0.75}], "agreement": {"margin": 0.03, "all methods but CCSD(T) on a cluster and RPBE": {"on_each_member's_sign": {"agree": 1, "disagree": 1}, "on_each_pair's_order": {"agree": 1, "disagree": 0}}, "all methods": {"on_each_member's_sign": {"agree": 1, "disagree": 1}, "on_each_pair's_order": {"agree": 1, "disagree": 0}}, "HSE06-D3(BJ) against r²SCAN+rVV10": {"on_each_member's_sign": {"agree": 1, "disagree": 1}, "on_each_pair's_order": {"agree": 1, "disagree": 0}, "mean_difference": 0.225, "mean_absolute_difference_as_percent_of_the_mean_size": 56.2, "mean_absolute_difference_in_changes_between_members_as_percent_of_their_mean_size": 4.5}, "rev-vdW-DF2 against r²SCAN+rVV10": {"on_each_member's_sign": {"agree": 1, "disagree": 0, "too_close_to_tell": 1}, "on_each_pair's_order": {"agree": 1, "disagree": 0}, "mean_difference": 0.1, "mean_absolute_difference_as_percent_of_the_mean_size": 25.0, "mean_absolute_difference_in_changes_between_members_as_percent_of_their_mean_size": 6.1}, "ωB97M-V against r²SCAN+rVV10": {"on_each_member's_sign": {"agree": 2, "disagree": 0}, "on_each_pair's_order": {"agree": 1, "disagree": 0}, "mean_difference": 0.005, "mean_absolute_difference_as_percent_of_the_mean_size": 6.3, "mean_absolute_difference_in_changes_between_members_as_percent_of_their_mean_size": 7.6}, "CCSD(T) on a cluster against r²SCAN+rVV10": {"on_each_member's_sign": {"agree": 1, "disagree": 1}, "on_each_pair's_order": {"agree": 1, "disagree": 0}, "mean_difference": 0.125, "mean_absolute_difference_as_percent_of_the_mean_size": 31.2, "mean_absolute_difference_in_changes_between_members_as_percent_of_their_mean_size": 10.6}, "RPBE against r²SCAN+rVV10": {"on_each_member's_sign": {"agree": 1, "disagree": 1}, "on_each_pair's_order": {"agree": 1, "disagree": 0}, "mean_difference": 0.5, "mean_absolute_difference_as_percent_of_the_mean_size": 125.0, "mean_absolute_difference_in_changes_between_members_as_percent_of_their_mean_size": 15.2}}}]}